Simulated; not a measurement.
{"subject": "A step of wet etching: the Si–O bond of Si(CH₃)(OH)₂–OSiH₃, attacked in water by H₃PO₄ with H₃O⁺, with 3 further water molecules", "context": "The cluster is a free molecule that stands for one site of a low-k organosilicate, with no lattice to hold it. The etchant is met in hot phosphoric acid. Clusters and etchants are crossed systematically, so this needn't be a workable etch, and one step's rate isn't a film's etch rate.", "cluster_smiles": "C[Si:1](O)(O)[O:2][SiH3]", "etchant_smiles": "[OH:3]P(O)(O)=O.[OH3+]", "numbered_atoms": "1 is the centre, 2 leaves it, and 3 or an atom like it attacks. Protons on N, O, S and halogens are free to move, so the names are of the starting forms.", "total_charge": 1, "method": {"search": "A learned potential (OrbMol-v2), with a correction for the solvent that we fitted to DFT, searched at random for the complexes, intermediates and saddles, with protons passing directly or by way of the other molecules. It kept only paths on which the named etchant breaks the named bond, though a water may bind the centre too, and which leave the cluster's other bonds whole. So an attack by another of the molecules, on another bond or on a capping group may be faster. Most of that search ran on a quicker network that we taught to copy the potential, which then refined the lowest. All structures are closed shells, so no path by way of radicals, or of the solid's own electrons and holes, was searched.", "structures_and_vibrations": "B3LYP-D4 in PySCF, in a C-PCM continuum of water with SMD's radii (but at least 2 Å for metals), then converged the lowest candidates, followed each saddle downhill to both its ends by relaxations in short steps, and gave the vibrations, by differences of its forces. Its basis is def2-SVP on H to F, and def2-TZVP on heavier atoms without the main groups' f functions, with diffuse functions on N, chalcogens and halogens. Every structure, vibration and energy here is from DFT or beyond. ", "energies": "Final energies are single points by PySCF, in the def2-TZVPD basis with density fitting, in SMD's continuum of water at 25 °C, with SMD18's radii for Br and I and at least 2 Å for each metal. Elements past Kr have def2's scalar-relativistic core potentials, and there is no other relativity, no spin–orbit coupling and no counterpoise correction. The second continuum is C-PCM, with 1.2 times the van der Waals radii (1.32 Å for H, and at least 2.4 Å for metals) and no surface tensions. The values in a vacuum are on the same structures. There most ions with two or more negative charges don't bind their last electrons, which only the basis holds in. CCSD(T) is a composite estimate of its basis limit in a vacuum, with ωB97M-V's solvation energy added: Hartree–Fock in quadruple zeta, MP2's correlation extrapolated from triple and quadruple zeta (both by PySCF), and Psi4's DLPNO-CCSD(T) less its local MP2 in triple zeta, with its normal cut-offs, but for a tight one on pairs and looser ones on triples. The bases are jun-cc-pV(n+d)Z for H, B to F and Al to Cl, cc-pwCVnZ for the d block, and aug-cc-pwCVnZ less its highest diffuse shell for the heavier p block, with core potentials from Cu on. The d block's outer cores and the heavier p block's d shells are correlated, and other cores are frozen. On 14 small reactions of ours, the local approximation was 0.014 eV (0.6% of their mean size) from canonical CCSD(T) on average, and at most 0.04 eV (3%), and bound every complex a little too weakly.", "charges_and_bond_orders": "Charges, Wiberg's bond orders (both in intrinsic atomic orbitals) and frontier levels are ωB97M-V's in SMD. Atoms are numbered by their lines in that point's own structure, and angles are in degrees.", "free_energies": "A free energy adds to each method's energy the zero-point and thermal terms of a rigid rotor and harmonic oscillator, with Grimme's free-rotor entropy for soft modes, at 1 mol/L. Each state is the lowest arrangement that was found for it, with no symmetry number or entropy of conformers, so values are for one bond. Changes of conformer and of hydrogen bonds, the moves of protons away from an intermediate's centre or within the reactants' and products' complexes, and a metal's uptake of water are all taken to be fast.", "barriers_and_rates": "The barrier is the largest rise in free energy along the path, from the separate reactants, their complex, or any intermediate that is reached before that rise's top. B3LYP-D4, with estimated thermal terms, judges which minima off the path are so reached. But where such a minimum seemed deep enough to raise the barrier, and its way in lay within about 30 kJ/mol of that top, ωB97M-V at 25 °C settles it for all methods. Every method's barrier is along the path that is lowest by ωB97M-V, which needn't be its own lowest. Rates are Eyring's, with no tunnelling or recrossing. The continuum is that of pure water at 25 °C at every temperature, which is a rough stand-in for a hot or concentrated bath, and its own entropy is counted in the energy. Bringing molecules together costs a gas's entropy here, so a barrier from the separate reactants probably grows too fast with temperature, by roughly 15 kJ/mol in 100 K, and these rates give no reliable activation energy."}, "known_errors": "These calculations missed their check against measurements, in every method. On 31 measured rates of molecules in water, ωB97M-V's barriers are 13 kJ/mol (17%) off on average, which is over a hundredfold in rate. It orders 49 of 53 clearly different pairs of molecules' rates rightly, but its differences are about as far off as the measured ones are large. Against 19 etch rates of Si, Ge and their compounds, each taken as one site's barrier, it's 27 kJ/mol (30%) off, and orders only 16 of 21 clear pairs rightly, so it doesn't predict selectivities. Its 22 activation energies are 30 kJ/mol (51%) too low on average. No molecule tested an oxidation, fluoride's attack on Si, or any bond of Si or Ge but Si–O, and nothing tested HfO₂, ZrO₂, a low-k film or any III–V compound but AlN. For Si–O bonds, ωB97M-V's barriers are 13 kJ/mol (19%) too high on average for four methylsiloxanes with H₃O⁺ and OH⁻, but 30 (30%) too low against six etch rates of silica. In our own tests, three new searches in place of the one, with an earlier and less thorough way of following them up, moved 102 barriers by 4 kJ/mol (6%) on average, 13 of them by over 10, and by at most 26. Converging and vibrating the structures again in a triple-zeta basis on every atom moved 21 smaller cases' barriers by 1.2 kJ/mol (1.4%) on average, and by at most 4. The forces leave out the grid's response. Adding it, on a finer grid, moved 34 structures' free energies by 0.3 kJ/mol on average (0.4% of a typical barrier), and by at most 3.", "separate_reactants": {"about": "The zero of every level is the cluster alone at 1 mol/L, and the etchant together with its waters at 1 mol/L, each in the continuum. That leaves out the coming together of H₃PO₄ and H₃O⁺ from a dilute bath, whose free energy is +10 kJ/mol by ωB97M-V at 1 mol/L, from three waters round each. The etchant's waters are arranged as in a further search, for forms with fewer hydrogen bonds, whose softer vibrations lower the free energy. ", "cluster": {"centre": "Si2", "centre's_charge": 1.86, "centre's_neighbours": [{"atoms": "Si2–O5", "group": "O(Si), which leaves", "length_ang": 1.635, "bond_order": 0.72, "charge": -1.02, "hydrogen_bonds_accepted": 0}, {"atoms": "Si2–C1", "group": "CH₃", "length_ang": 1.839, "bond_order": 0.8, "charge": -0.94, "angle_from_the_leaving_atom": 112}, {"atoms": "Si2–O3", "group": "OH", "length_ang": 1.648, "bond_order": 0.75, "charge": -0.91, "hydrogen_bonds_accepted": 0, "angle_from_the_leaving_atom": 110}, {"atoms": "Si2–O4", "group": "OH", "length_ang": 1.653, "bond_order": 0.74, "charge": -0.92, "hydrogen_bonds_accepted": 0, "angle_from_the_leaving_atom": 104}], "highest_filled_eV": -10.98, "lowest_empty_eV": 0.73}, "etchant_with_its_waters": {"molecules": "H₄PO₄⁺ + 4 H₂O", "highest_filled_eV": -12.009, "imaginary_modes_counted_as_real_per_cm": ["22i"]}}, "mechanism": "associative: the centre takes a new group, and the bond breaks afterwards", "lowest_path_found": [{"point": "the reactants' complex", "molecules": "Si₂CH₈O₃ + H₃PO₄ + H₃O⁺ + 3 H₂O", "free_energy_at_25_C_kJ_per_mol": {"ωB97M-V": 27.3, "PBE0-D3(BJ)": 16.8, "r²SCAN-D4": 20.6, "LC-ωPBE-D3(BJ)": 26.1, "ωB97M-V in C-PCM": 31.9}, "energy_without_thermal_terms_by_ωB97M-V_kJ_per_mol": -59.9, "centre": "Si2", "centre's_charge": 1.85, "centre's_neighbours": [{"atoms": "Si2–O5", "group": "O(Si), which leaves", "length_ang": 1.625, "bond_order": 0.75, "charge": -1.01, "hydrogen_bonds_accepted": 0}, {"atoms": "Si2–C1", "group": "CH₃", "length_ang": 1.836, "bond_order": 0.82, "charge": -0.94, "angle_from_the_leaving_atom": 114}, {"atoms": "Si2–O3", "group": "OH", "length_ang": 1.659, "bond_order": 0.71, "charge": -0.88, "hydrogen_bonds_accepted": 1, "angle_from_the_leaving_atom": 107}, {"atoms": "Si2–O4", "group": "OH", "length_ang": 1.655, "bond_order": 0.71, "charge": -0.88, "hydrogen_bonds_accepted": 1, "angle_from_the_leaving_atom": 106}]}, {"point": "saddle 1", "what": "Between the two ends of its descents, Si2–O11 forms and H25 moves from O9 to O12.", "unstable_mode_per_cm": "86i", "that_mode_mostly_changes": ["Si2–O11"], "free_energy_at_25_C_kJ_per_mol": {"ωB97M-V": 87.4, "PBE0-D3(BJ)": 82.8, "r²SCAN-D4": 79.3, "LC-ωPBE-D3(BJ)": 90.2, "ωB97M-V in C-PCM": 105.6}, "energy_without_thermal_terms_by_ωB97M-V_kJ_per_mol": -14.1, "centre": "Si2", "centre's_charge": 1.8, "centre's_neighbours": [{"atoms": "Si2–O5", "group": "O(Si), which leaves", "length_ang": 1.683, "bond_order": 0.65, "charge": -1.03, "hydrogen_bonds_accepted": 0}, {"atoms": "Si2–C1", "group": "CH₃", "length_ang": 1.856, "bond_order": 0.81, "charge": -0.91, "angle_from_the_leaving_atom": 104}, {"atoms": "Si2–O3", "group": "OH", "length_ang": 1.682, "bond_order": 0.69, "charge": -0.84, "hydrogen_bonds_accepted": 1, "angle_from_the_leaving_atom": 97}, {"atoms": "Si2–O4", "group": "OH", "length_ang": 1.693, "bond_order": 0.66, "charge": -0.84, "hydrogen_bonds_accepted": 2, "angle_from_the_leaving_atom": 97}, {"atoms": "Si2–O11", "group": "O(P)", "length_ang": 2.229, "bond_order": 0.23, "charge": -1.01, "hydrogen_bonds_accepted": 0, "angle_from_the_leaving_atom": 173}], "other_changing_bonds": [{"atoms": "O9–H25", "length_ang": 1.381, "bond_order": 0.27}, {"atoms": "O12–H25", "length_ang": 1.083, "bond_order": 0.55}]}, {"point": "intermediate 1", "what": "an adduct", "molecules": "Si₂CH₁₀PO₇⁻ + 2 H₃O⁺ + 2 H₂O", "free_energy_at_25_C_kJ_per_mol": {"ωB97M-V": 83.3, "PBE0-D3(BJ)": 77.1, "r²SCAN-D4": 74.5, "LC-ωPBE-D3(BJ)": 84.1, "ωB97M-V in C-PCM": 101.7}, "energy_without_thermal_terms_by_ωB97M-V_kJ_per_mol": -17.5, "centre": "Si2", "centre's_charge": 1.78, "centre's_neighbours": [{"atoms": "Si2–O5", "group": "O(Si), which leaves", "length_ang": 1.717, "bond_order": 0.61, "charge": -1.04, "hydrogen_bonds_accepted": 0}, {"atoms": "Si2–C1", "group": "CH₃", "length_ang": 1.865, "bond_order": 0.8, "charge": -0.91, "angle_from_the_leaving_atom": 101}, {"atoms": "Si2–O3", "group": "OH", "length_ang": 1.696, "bond_order": 0.67, "charge": -0.84, "hydrogen_bonds_accepted": 1, "angle_from_the_leaving_atom": 93}, {"atoms": "Si2–O4", "group": "OH", "length_ang": 1.71, "bond_order": 0.64, "charge": -0.84, "hydrogen_bonds_accepted": 2, "angle_from_the_leaving_atom": 93}, {"atoms": "Si2–O11", "group": "O(P)", "length_ang": 1.982, "bond_order": 0.36, "charge": -0.98, "hydrogen_bonds_accepted": 0, "angle_from_the_leaving_atom": 172}]}, {"point": "saddle 2", "what": "Between the two ends of its descents, Si2–O5 breaks and H27 moves from O15 to O5.", "unstable_mode_per_cm": "624i", "that_mode_mostly_changes": ["O5–H27", "O15–H27"], "free_energy_at_25_C_kJ_per_mol": {"ωB97M-V": 89.1, "PBE0-D3(BJ)": 81.3, "r²SCAN-D4": 80.2, "LC-ωPBE-D3(BJ)": 86.7, "ωB97M-V in C-PCM": 100.3}, "energy_without_thermal_terms_by_ωB97M-V_kJ_per_mol": -3.4, "centre": "Si2", "centre's_charge": 1.77, "centre's_neighbours": [{"atoms": "Si2–O5", "group": "OH(Si), which leaves", "length_ang": 1.925, "bond_order": 0.41, "charge": -0.91, "hydrogen_bonds_accepted": 0}, {"atoms": "Si2–C1", "group": "CH₃", "length_ang": 1.856, "bond_order": 0.81, "charge": -0.92, "angle_from_the_leaving_atom": 93}, {"atoms": "Si2–O3", "group": "OH", "length_ang": 1.687, "bond_order": 0.68, "charge": -0.84, "hydrogen_bonds_accepted": 1, "angle_from_the_leaving_atom": 87}, {"atoms": "Si2–O4", "group": "OH", "length_ang": 1.686, "bond_order": 0.69, "charge": -0.85, "hydrogen_bonds_accepted": 2, "angle_from_the_leaving_atom": 87}, {"atoms": "Si2–O11", "group": "O(P)", "length_ang": 1.807, "bond_order": 0.49, "charge": -0.97, "hydrogen_bonds_accepted": 0, "angle_from_the_leaving_atom": 172}], "other_changing_bonds": [{"atoms": "O5–H27", "length_ang": 1.206, "bond_order": 0.42}, {"atoms": "O15–H27", "length_ang": 1.216, "bond_order": 0.41}]}, {"point": "the products' complex", "molecules": "SiCH₇PO₆ + SiH₄O + H₃O⁺ + 3 H₂O", "free_energy_at_25_C_kJ_per_mol": {"ωB97M-V": 46.4, "PBE0-D3(BJ)": 34.5, "r²SCAN-D4": 36.9, "LC-ωPBE-D3(BJ)": 47.3, "ωB97M-V in C-PCM": 56.6}, "energy_without_thermal_terms_by_ωB97M-V_kJ_per_mol": -50.6, "centre": "Si2", "centre's_charge": 1.85, "centre's_neighbours": [{"atoms": "Si2–O5", "group": "OH(Si), which leaves", "length_ang": 4.219, "bond_order": 0, "charge": -0.89, "hydrogen_bonds_accepted": 1}, {"atoms": "Si2–C1", "group": "CH₃", "length_ang": 1.832, "bond_order": 0.83, "charge": -0.94}, {"atoms": "Si2–O3", "group": "OH", "length_ang": 1.637, "bond_order": 0.76, "charge": -0.89, "hydrogen_bonds_accepted": 1}, {"atoms": "Si2–O4", "group": "OH", "length_ang": 1.647, "bond_order": 0.75, "charge": -0.88, "hydrogen_bonds_accepted": 1}, {"atoms": "Si2–O11", "group": "O(P)", "length_ang": 1.665, "bond_order": 0.65, "charge": -0.96, "hydrogen_bonds_accepted": 0}]}], "barrier": {"at_25_C_kJ_per_mol": {"ωB97M-V": 89.1, "PBE0-D3(BJ)": 82.8, "r²SCAN-D4": 80.2, "LC-ωPBE-D3(BJ)": 90.2, "ωB97M-V in C-PCM": 105.6}, "range_over_the_methods_kJ_per_mol": 25.4, "that_range_as_percent_of_ωB97M-V's_barrier": 28, "by_ωB97M-V_it_runs": "from the separate reactants to saddle 2", "its_parts_by_ωB97M-V_kJ_per_mol": {"energy_in_a_vacuum": 32.8, "the_continuum": -36.2, "zero_point_energy": 20.3, "thermal_enthalpy": -11.2, "minus_T_times_entropy": 83.4}, "the_same_rise_by_the_structures'_B3LYP-D4_kJ_per_mol": 82.9}, "rates": [{"celsius": 25, "barrier_by_ωB97M-V_kJ_per_mol": 89.1, "log10_of_the_rate_per_second_with_1_mol_per_L_of_etchant_with_its_parts_together": {"ωB97M-V": -2.8, "PBE0-D3(BJ)": -1.7, "r²SCAN-D4": -1.3, "LC-ωPBE-D3(BJ)": -3.0, "ωB97M-V in C-PCM": -5.7}}, {"celsius": 80, "barrier_by_ωB97M-V_kJ_per_mol": 103.4, "log10_of_the_rate_per_second_with_1_mol_per_L_of_etchant_with_its_parts_together": {"ωB97M-V": -2.4, "PBE0-D3(BJ)": -1.6, "r²SCAN-D4": -1.1, "LC-ωPBE-D3(BJ)": -2.7, "ωB97M-V in C-PCM": -4.9}}, {"celsius": 160, "barrier_by_ωB97M-V_kJ_per_mol": 123.9, "log10_of_the_rate_per_second_with_1_mol_per_L_of_etchant_with_its_parts_together": {"ωB97M-V": -2.0, "PBE0-D3(BJ)": -1.4, "r²SCAN-D4": -1.0, "LC-ωPBE-D3(BJ)": -2.3, "ωB97M-V in C-PCM": -4.1}}], "another_path": {"mechanism": "direct: no adduct of the new group was found to lie on the path", "points": ["the reactants' complex", {"point": "saddle 3", "what": "Between the two ends of its descents, Si2–O11 forms, Si2–O5 breaks, H27 moves from O15 to O5 and H30 moves from O9 to O12.", "unstable_mode_per_cm": "452i", "that_mode_mostly_changes": ["O5–H27", "O15–H27"], "free_energy_at_25_C_kJ_per_mol": {"ωB97M-V": 89.4, "PBE0-D3(BJ)": 81.4, "r²SCAN-D4": 77.8, "LC-ωPBE-D3(BJ)": 86.3, "ωB97M-V in C-PCM": 103.5}, "energy_without_thermal_terms_by_ωB97M-V_kJ_per_mol": 7.6, "centre": "Si2", "centre's_charge": 1.76, "centre's_neighbours": [{"atoms": "Si2–O5", "group": "O(Si), which leaves", "length_ang": 1.856, "bond_order": 0.45, "charge": -0.93, "hydrogen_bonds_accepted": 1}, {"atoms": "Si2–C1", "group": "CH₃", "length_ang": 1.861, "bond_order": 0.8, "charge": -0.91, "angle_from_the_leaving_atom": 97}, {"atoms": "Si2–O3", "group": "OH", "length_ang": 1.69, "bond_order": 0.69, "charge": -0.86, "hydrogen_bonds_accepted": 1, "angle_from_the_leaving_atom": 87}, {"atoms": "Si2–O4", "group": "OH", "length_ang": 1.683, "bond_order": 0.69, "charge": -0.86, "hydrogen_bonds_accepted": 1, "angle_from_the_leaving_atom": 89}, {"atoms": "Si2–O11", "group": "O(P)", "length_ang": 1.869, "bond_order": 0.45, "charge": -0.98, "hydrogen_bonds_accepted": 0, "angle_from_the_leaving_atom": 173}], "other_changing_bonds": [{"atoms": "O5–H27", "length_ang": 1.269, "bond_order": 0.36}, {"atoms": "O9–H30", "length_ang": 1.333, "bond_order": 0.31}, {"atoms": "O12–H30", "length_ang": 1.106, "bond_order": 0.52}, {"atoms": "O15–H27", "length_ang": 1.159, "bond_order": 0.47}], "other_imaginary_modes_counted_as_real_per_cm": ["36i"]}, "the products' complex"], "barrier_at_25_C_kJ_per_mol": {"ωB97M-V": 89.4, "PBE0-D3(BJ)": 81.4, "r²SCAN-D4": 77.8, "LC-ωPBE-D3(BJ)": 86.3, "ωB97M-V in C-PCM": 103.5}}, "net_reaction": {"about": "That bond's reaction with the neutral reagent, between separate molecules in the continuum with no explicit water, each at 1 mol/L but for water, which is pure. Against eight measured equilibria, ωB97M-V's net reactions are 28 kJ/mol (109%) too favourable for the four in which HF replaces a borate's OH, and 6 (47%) off on average for the rest.", "smiles": "C[Si](O)(O)O[SiH3] + O=P(O)(O)O >> C[Si](O)(O)OP(=O)(O)O + O[SiH3]", "free_energy_at_25_C_kJ_per_mol": {"ωB97M-V": 5.0, "PBE0-D3(BJ)": 4.6, "r²SCAN-D4": 5.5, "LC-ωPBE-D3(BJ)": 4.6, "CCSD(T)": 5.8, "ωB97M-V in C-PCM": 3.8}, "energy_without_thermal_terms_by_ωB97M-V_kJ_per_mol": 1.0}, "other_saddles_or_held_points": {"about": "These are the structures' own B3LYP-D4 energies, with no thermal terms, above the reactants' complex. None is on the paths above.", "list": [{"between": ["the products' complex", "an adduct"], "is_a_saddle": true, "energy_kJ_per_mol": 70.9, "changing_bonds_ang": ["Si–O 2.30"]}, {"between": ["intermediate 1", "an adduct"], "is_a_saddle": true, "energy_kJ_per_mol": 72.9, "changing_bonds_ang": ["Si–O 1.89", "O–H 1.19", "O–H 1.24"]}]}, "starts_in_the_search": 9547, "series": ["Si–OSiH₃, with OH or CH₃ on the centre, in which what changes is the number of CH₃ groups on the centre", "Si(OH)₂R–OSiH₃, in which what changes is the group R on the centre", "Si(CH₃)(OH)₂–OSiH₃ with each etchant"], "structures_ang": {"the separate cluster": ["C -0.397 -0.706 -1.971", "Si 0.187 -0.639 -0.228", "O 1.637 -1.423 -0.179", "O -0.876 -1.294 0.856", "O 0.368 0.902 0.288", "Si 0.000 2.008 1.450", "H -0.552 -1.749 -2.290", "H -1.351 -0.166 -2.078", "H 0.341 -0.245 -2.646", "H 2.095 -1.509 0.671", "H -1.137 -2.221 0.750", "H 0.542 1.575 2.761", "H 0.614 3.298 1.059", "H -1.471 2.168 1.558"], "the reactants' complex": ["C -0.629 -1.679 -2.807", "Si 0.188 -0.674 -1.506", "O 0.623 -1.650 -0.236", "O -0.824 0.507 -0.938", "O 1.536 0.081 -2.009", "Si 2.523 1.390 -2.149", "O 2.162 1.515 1.451", "P 0.735 1.773 2.029", "O 0.987 3.089 2.864", "O -0.207 2.239 0.871", "O 0.194 0.641 2.834", "O -3.467 0.096 -0.857", "O -0.772 -1.554 1.960", "O 2.916 -0.951 1.025", "O -3.253 -1.400 1.445", "H 0.060 -2.445 -3.195", "H -1.514 -2.189 -2.395", "H -0.955 -1.043 -3.645", "H 1.504 -1.474 0.186", "H -1.809 0.361 -0.943", "H 3.745 1.165 -1.343", "H 2.893 1.543 -3.576", "H 1.825 2.610 -1.682", "H 2.452 0.554 1.330", "H 0.192 3.497 3.251", "H -0.461 1.544 0.171", "H -3.992 0.912 -0.805", "H -3.828 -0.391 -1.617", "H -1.785 -1.465 1.760", "H -0.287 -1.674 1.079", "H -0.427 -0.664 2.331", "H 3.727 -0.983 0.491", "H 3.110 -1.464 1.827", "H -3.758 -0.976 2.156", "H -3.402 -0.842 0.642"], "saddle 1": ["C 2.028 0.508 -1.997", "Si 1.593 0.356 -0.199", "O 1.617 -1.157 0.535", "O 0.430 1.406 0.444", "O 2.926 1.004 0.601", "Si 4.366 1.759 0.435", "O -1.640 1.505 -1.218", "P -1.528 -0.039 -1.582", "O -2.804 -0.751 -1.166", "O -1.552 -0.099 -3.174", "O -0.253 -0.587 -1.015", "O -3.728 -0.061 1.008", "O -2.092 -3.136 0.061", "O -0.481 -2.092 1.720", "O -1.454 0.311 2.170", "H 2.012 -0.482 -2.477", "H 1.292 1.138 -2.519", "H 3.026 0.949 -2.144", "H 2.379 -1.271 1.127", "H 0.822 2.160 0.914", "H 4.216 3.030 -0.320", "H 4.898 2.059 1.787", "H 5.337 0.895 -0.286", "H -0.928 1.739 -0.564", "H -3.376 -0.350 0.025", "H -0.748 0.256 -3.593", "H -0.810 0.796 1.596", "H -4.254 0.754 0.923", "H -2.883 0.164 1.536", "H -2.861 -3.543 0.489", "H -2.443 -2.364 -0.445", "H -0.910 -1.229 2.014", "H 0.349 -1.796 1.206", "H -1.139 -2.545 1.054", "H -1.407 0.714 3.052"], "intermediate 1": ["C 2.048 0.171 -2.006", "Si 1.469 0.140 -0.233", "O 1.416 -1.312 0.641", "O 0.503 1.418 0.365", "O 2.878 0.694 0.577", "Si 4.382 1.284 0.377", "O -1.468 1.610 -1.371", "P -1.491 0.039 -1.570", "O -2.807 -0.538 -1.104", "O -1.473 -0.202 -3.139", "O -0.263 -0.545 -0.910", "O -3.706 0.439 1.001", "O -2.499 -2.849 0.366", "O -0.730 -1.893 1.918", "O -1.438 0.641 2.164", "H 1.916 -0.822 -2.462", "H 1.430 0.875 -2.588", "H 3.100 0.468 -2.121", "H 2.182 -1.405 1.230", "H 1.028 2.114 0.790", "H 4.373 2.538 -0.424", "H 4.962 1.581 1.711", "H 5.264 0.305 -0.314", "H -0.770 1.845 -0.698", "H -3.387 0.038 0.073", "H -0.642 0.054 -3.578", "H -0.750 1.020 1.558", "H -4.130 1.301 0.837", "H -2.840 0.604 1.530", "H -2.179 -3.589 -0.174", "H -2.659 -2.107 -0.265", "H -1.061 -0.968 2.138", "H 0.131 -1.734 1.383", "H -1.432 -2.321 1.282", "H -1.357 1.105 3.013"], "saddle 2": ["C 1.830 -0.877 -2.295", "Si 0.748 -0.278 -0.911", "O -0.252 -1.356 -0.085", "O 0.781 1.329 -0.402", "O 2.090 -0.636 0.421", "Si 3.650 -1.232 0.355", "O -1.184 2.549 -1.597", "P -1.761 1.179 -2.133", "O -3.065 0.803 -1.507", "O -2.042 1.401 -3.674", "O -0.654 0.129 -1.976", "O -2.794 -1.059 0.207", "O -3.066 0.075 2.540", "O -0.689 1.522 2.184", "O 1.331 -0.042 2.643", "H 2.162 -1.912 -2.119", "H 1.304 -0.847 -3.259", "H 2.730 -0.247 -2.379", "H 0.170 -1.856 0.630", "H 1.530 1.602 0.147", "H 4.498 -0.359 -0.489", "H 4.152 -1.237 1.748", "H 3.652 -2.609 -0.189", "H -0.353 2.372 -1.067", "H -2.990 -0.315 -0.481", "H -1.279 1.698 -4.201", "H 1.716 -0.354 1.533", "H -2.941 -0.657 1.125", "H -1.790 -1.234 0.116", "H -3.038 -0.532 3.298", "H -3.887 0.583 2.646", "H -0.563 1.625 1.224", "H -1.545 1.052 2.294", "H 0.512 0.556 2.536", "H 1.038 -0.839 3.117"], "the products' complex": ["C 2.275 -1.630 -1.177", "Si 1.470 0.003 -0.968", "O 0.082 0.172 -1.819", "O 2.408 1.304 -1.343", "O -1.384 -2.196 1.226", "Si -0.391 -3.405 1.784", "O 1.100 0.276 3.158", "P 0.409 0.854 1.865", "O 0.639 2.380 1.871", "O -1.021 0.420 1.904", "O 1.175 0.242 0.653", "O 0.964 3.538 -0.313", "O -2.684 0.975 0.006", "O -1.304 2.515 -1.538", "O -2.114 -1.259 -1.173", "H 2.601 -1.764 -2.221", "H 1.566 -2.436 -0.930", "H 3.153 -1.721 -0.519", "H -0.677 -0.450 -1.679", "H -1.278 -1.276 1.574", "H -0.752 -3.785 3.172", "H -0.600 -4.554 0.876", "H 1.028 -2.975 1.755", "H 2.041 0.500 3.271", "H 2.799 1.375 -2.227", "H -2.064 0.832 0.802", "H 0.119 3.374 -0.795", "H -0.776 1.747 -1.869", "H -2.231 1.674 -0.586", "H 1.614 2.962 -0.772", "H -2.614 0.102 -0.514", "H -1.740 2.906 -2.312", "H -2.695 -1.791 -1.737", "H -1.887 -1.802 -0.375", "H 0.770 2.893 0.950"], "saddle 3": ["C 2.049 -0.386 -2.231", "Si 1.105 -0.093 -0.654", "O 0.651 -1.392 0.327", "O 0.605 1.460 -0.244", "O 2.577 0.116 0.457", "Si 4.080 -0.606 0.373", "O -1.835 1.793 -1.110", "P -1.932 0.230 -1.362", "O -2.686 -0.440 -0.236", "O -2.683 0.036 -2.715", "O -0.507 -0.280 -1.581", "O -2.425 0.153 2.115", "O -0.074 -0.689 2.810", "O -5.257 -0.150 -2.692", "O 2.012 0.896 2.685", "H 3.134 -0.232 -2.164", "H 1.867 -1.413 -2.585", "H 1.662 0.296 -3.004", "H -0.134 -1.859 0.001", "H 1.216 2.013 0.262", "H 4.976 0.171 -0.515", "H 4.625 -0.615 1.750", "H 3.951 -1.989 -0.138", "H -0.933 1.990 -0.729", "H -2.454 1.122 2.212", "H -3.700 -0.031 -2.673", "H 2.294 0.554 1.614", "H -5.679 0.683 -2.424", "H -1.510 -0.159 2.438", "H -2.530 -0.095 1.042", "H 0.222 -1.097 1.950", "H 1.180 0.377 2.916", "H -5.565 -0.804 -2.043", "H 1.777 1.840 2.677", "H -0.076 -1.399 3.474"]}, "run_times": ["search by a learned potential (OrbMol-v2) plus a model of solvation (35 atoms): 790 s on 32 vCPUs (AMD EPYC).", "convergence of saddles, with the descents to their ends, by B3LYP-D4 in C-PCM water, in PySCF, 6 runs (35 atoms): 847 to 1,450 s each on 16 vCPUs (AMD EPYC, Intel Xeon).", "relaxation of the lowest candidates by B3LYP-D4 in C-PCM water, in PySCF, 3 runs (35 atoms): 698 to 1,000 s each on 16 vCPUs (AMD EPYC, Intel Xeon).", "vibrations by B3LYP-D4 in C-PCM water, in PySCF, 7 runs (35 atoms): 1,058 to 1,524 s each on 32 vCPUs (AMD EPYC).", "def2-TZVPD single points in PySCF, in four functionals in SMD water, and in ωB97M-V also in C-PCM and a vacuum, 8 runs (35 atoms): 883 to 1,640 s each on 8 vCPUs (AMD EPYC, Intel Xeon).", "search by a learned potential (OrbMol-v2) plus a model of solvation, 4 runs (14 to 21 atoms): 89 to 1,065 s each on 16 vCPUs (AMD EPYC, Intel Xeon).", "relaxation of the lowest candidates by B3LYP-D4 in C-PCM water, in PySCF, 3 runs (6 to 14 atoms): 17 to 193 s each on 4 vCPUs (AMD EPYC).", "vibrations by B3LYP-D4 in C-PCM water, in PySCF, 3 runs (6 to 14 atoms): 21 to 393 s each on 4 vCPUs (AMD EPYC).", "relaxation of the lowest candidates by B3LYP-D4 in C-PCM water, in PySCF, 3 runs (16 to 21 atoms): 169 to 338 s each on 8 vCPUs (AMD EPYC).", "vibrations by B3LYP-D4 in C-PCM water, in PySCF, 3 runs (16 to 21 atoms): 161 to 357 s each on 16 vCPUs (AMD EPYC, Intel Xeon).", "def2-TZVPD single points in PySCF, in four functionals in SMD water, and in ωB97M-V also in C-PCM and a vacuum, 6 runs (6 to 21 atoms): 39 to 501 s each on 4 vCPUs (AMD EPYC, Intel Xeon).", "search by a learned potential (OrbMol-v2) plus a model of solvation, 2 runs (6 to 8 atoms): 18 to 161 s each on 4 vCPUs (AMD EPYC)."]}